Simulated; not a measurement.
{"material": "amorphous SiO₂/largely crystalline HfO₂ with an oxide layer of 75% Y and 25% Mo", "family": "dipole layers between amorphous silica and largely crystalline hafnia", "design": {"dopant": "Y", "codopant": "Mo", "share": 25}, "added_cations_1e14_per_cm2": {"Mo": 1.81, "Y": 5.44}, "method": "Learned potentials made this structure. NEP89 quenched the two films, and PET-MAD relaxed them, and then, with every mass set to 25 u, melted the middle of the stack at 5000 K, held it at 3200 K for 4.5 ps, cooled it to 1400 K in 9 ps and then to 100 K, and relaxed it. r²SCAN at 500 eV (PAW, Γ point, dipole correction) then relaxed it for up to 12 steps, towards 0.12 eV/Å. Atoms tagged 0 stayed where the potentials put them, and those tagged 2 moved as one body. The undoped stacks' and crystalline oxides' values were calculated beforehand in the DFT code, with the same PAW files. A threshold shift is the vacuum step of a blank, which is the same stack with a layer of HfO₂, less this stack's.", "check_against_measurements": "This method missed its check: for six elements, differences between mean shifts were 0.32 V off, where 0.25 was allowed and predicting no change gives 0.44. That supports a large change's direction, and not its size. The other quantities are unchecked. No measured shift was compared for Mo. Measured with Y alone, in other stacks: −0.14 V for 0.1 nm of its oxide, and −0.22 V for 0.7 nm (Zheng et al., IEEE Transactions on Electron Devices, 2022).", "limits": "There is no silicon channel, gate metal or fixed charge, and the layer was put at the interface by hand. The potentials have no explicit long-range electrostatics. PET-MAD's energies favour large dipoles more than r²SCAN's do, so it probably exaggerates differences between layers. The slab's free faces can set its gap. The melt's height is fixed by an assumed volume for each oxide, which the added thickness mostly repeats.", "note": "This is one small glass. Its step scatters from glass to glass by 0.6 to 1.2 V, depending on the layer, so only the mean of many is a prediction. A state's shares are as the DFT code divides it among the atoms, and another division would give other shares.", "zero_of_the_shifts": "The blank only adds HfO₂ to HfO₂, which should shift nothing, yet its vacuum step lies 0.26 ± 0.05 V from that of the stack with no layer, for an unknown cause. So the zero of these shifts is unsure by about that much, and those from the blank were mostly more negative than the measured ones.", "threshold_shift_of_all_cells_V": {"mean": -0.419, "standard_error": 0.08, "cells": 128, "mean_from_the_stack_with_no_layer": -0.154}, "r2SCAN": {"vacuum_step_hafnia_less_silica_eV": -0.98, "slab_gap_eV": 2.037, "highest_filled_state_shares": {"Si": 0.0, "O": 0.95, "Hf": 0.05, "Y": 0.0, "Mo": 0.0}, "lowest_empty_state_shares": {"Si": 0.01, "O": 0.37, "Hf": 0.0, "Y": 0.02, "Mo": 0.6}, "threshold_shift_V": -0.546, "largest_force_left_eV_per_angstrom": 0.054, "dopants": {"Mo": {"effective_coordination_number": 4.32, "oxygen_bond_angstrom": 1.817, "share_of_its_oxygens_on_Si": 0.3, "share_of_its_oxygens_on_Hf": 0.3}, "Y": {"effective_coordination_number": 4.59, "oxygen_bond_angstrom": 2.209, "share_of_its_oxygens_on_Si": 0.52, "share_of_its_oxygens_on_Hf": 0.35}}, "Si_O_Si_bridges": 42, "oxygens_on_one_Si": 12, "O_O_bonds": 0}, "structure_from_the_learned_potentials": {"cell_angstrom": [10.5, 10.5, 30.0], "elements": "Si Si O O Si O Si O Si Si O O O O O O Si O O Si O O Si O O O O O Si O O O O Si O O Si Si O O Si O Si Si O O Si Si O O O O O O Si O O O O O O O Si O O Si O Si Si O O Si O O O Hf Hf O Hf Hf O Hf Hf O O O O O O Hf O O O O O O O O O Hf Hf O O O Hf Hf O O O Hf O O O O Hf O Hf O O Hf Hf O Hf Hf Hf Hf O O O O O Hf O Hf O O O O O Hf O O O Hf O O O O Y O O O O O Y Y O O Y O O O O Y Mo Y Mo", "tags": "10101111000111100010000110110000000110011110001110101001110001100001000111221222111212212211122122212112111212222121112212112121112222112121112211111111111111111111111", "positions_angstrom": [[3.239, 6.974, 13.698], [3.743, 7.962, 6.404], [0.486, 8.852, 14.871], [6.683, 7.696, 8.299], [0.307, 5.548, 13.629], [1.185, 7.764, 9.767], [6.378, 8.435, 11.418], [2.693, 5.597, 9.445], [7.82, 4.75, 7.457], [2.595, 2.684, 7.734], [5.491, 1.182, 6.571], [4.159, 6.284, 12.546], [7.794, 7.848, 12.062], [5.569, 8.892, 12.735], [6.391, 9.662, 10.342], [7.615, 5.301, 8.976], [2.109, 6.927, 8.714], [10.08, 1.79, 8.57], [5.935, 7.065, 10.585], [6.416, 6.373, 9.184], [4.412, 10.348, 8.533], [3.906, 3.559, 8.053], [4.159, 0.345, 6.996], [0.704, 9.328, 12.314], [7.353, 0.009, 14.854], [9.396, 4.462, 7.294], [4.852, 3.925, 13.283], [4.442, 0.787, 10.987], [6.806, 7.455, 6.688], [1.114, 6.364, 7.582], [6.284, 1.548, 9.067], [2.072, 2.208, 9.17], [2.573, 7.153, 5.552], [4.028, 4.717, 9.174], [5.128, 5.672, 8.521], [0.462, 1.229, 11.078], [0.061, 8.899, 9.426], [6.64, 1.864, 7.502], [7.368, 5.939, 6.432], [6.786, 5.298, 12.214], [10.185, 10.427, 11.745], [1.701, 6.403, 13.613], [1.458, 9.387, 13.751], [9.496, 8.738, 6.76], [3.752, 9.564, 6.104], [1.523, 3.654, 7.06], [5.143, 3.007, 14.565], [0.816, 1.24, 9.471], [4.656, 4.398, 10.684], [0.493, 5.216, 5.364], [10.229, 5.708, 15.185], [6.892, 3.44, 7.224], [9.443, 0.665, 13.016], [9.544, 8.254, 8.321], [1.056, 6.641, 5.99], [9.5, 5.975, 12.683], [9.532, 9.56, 10.538], [1.021, 10.181, 9.041], [3.296, 7.754, 7.969], [2.926, 1.389, 6.843], [8.011, 1.134, 7.104], [2.908, 8.606, 13.463], [5.134, 5.037, 12.118], [10.473, 7.84, 5.807], [5.292, 7.533, 6.072], [9.605, 1.288, 7.076], [10.063, 10.273, 6.694], [5.381, 0.351, 9.769], [0.107, 3.94, 6.356], [7.954, 8.522, 6.217], [10.096, 2.412, 5.968], [7.921, 6.379, 12.758], [5.884, 8.698, 17.171], [5.231, 6.416, 18.69], [1.982, 3.804, 22.819], [8.701, 0.303, 24.201], [7.257, 2.099, 19.316], [4.7, 7.308, 22.625], [3.454, 0.305, 24.21], [6.115, 2.054, 23.1], [2.594, 2.092, 17.364], [1.652, 9.1, 19.11], [1.957, 1.996, 19.379], [9.952, 3.807, 22.614], [0.655, 2.043, 20.975], [9.951, 0.306, 22.618], [4.75, 2.058, 24.576], [5.476, 8.97, 20.85], [4.7, 0.308, 22.622], [0.868, 5.555, 23.1], [0.584, 5.593, 20.971], [1.683, 3.599, 15.574], [8.563, 9.249, 20.465], [9.949, 7.306, 22.615], [1.981, 7.307, 22.82], [3.11, 10.44, 19.43], [9.999, 2.057, 24.574], [7.559, 9.056, 24.624], [7.558, 5.551, 24.629], [7.432, 9.283, 18.522], [6.115, 9.055, 23.102], [3.461, 2.097, 20.688], [7.57, 6.437, 14.357], [2.308, 2.055, 24.636], [9.473, 7.37, 20.484], [9.74, 0.379, 20.441], [3.346, 5.457, 20.829], [2.309, 9.056, 24.635], [0.592, 9.046, 20.916], [3.453, 7.305, 24.212], [7.23, 0.305, 22.809], [4.7, 3.812, 22.625], [1.98, 0.305, 22.822], [6.019, 0.416, 18.955], [0.868, 2.054, 23.104], [5.945, 2.077, 20.976], [7.131, 5.445, 18.942], [5.932, 5.489, 20.977], [10.0, 9.051, 24.575], [8.704, 7.301, 24.201], [9.752, 3.837, 20.438], [7.557, 2.052, 24.623], [4.737, 0.362, 20.484], [4.675, 7.075, 20.507], [0.867, 9.054, 23.103], [1.896, 5.576, 19.433], [7.231, 3.805, 22.81], [7.533, 5.793, 17.035], [8.447, 3.696, 18.751], [4.46, 3.783, 15.912], [7.227, 7.303, 22.817], [3.453, 3.805, 24.211], [9.999, 5.552, 24.572], [8.703, 3.802, 24.199], [0.286, 7.251, 18.884], [8.502, 0.574, 18.696], [4.75, 5.556, 24.586], [0.644, 0.408, 18.944], [2.307, 5.556, 24.631], [4.592, 3.814, 20.471], [0.643, 4.072, 13.108], [8.604, 5.506, 20.52], [4.752, 9.057, 24.581], [6.113, 5.552, 23.108], [8.62, 2.102, 20.796], [2.395, 5.578, 17.29], [4.002, 6.923, 15.113], [4.58, 1.548, 14.428], [3.954, 7.491, 17.185], [8.613, 8.689, 16.911], [9.204, 2.538, 14.821], [2.972, 7.543, 19.461], [6.761, 2.951, 14.914], [7.748, 7.401, 19.247], [0.706, 2.226, 13.972], [4.186, 0.075, 12.932], [5.914, 3.667, 18.942], [6.953, 1.63, 12.606], [0.072, 7.606, 16.523], [1.996, 0.432, 13.835], [0.759, 3.8, 19.068], [3.183, 3.895, 18.876], [1.968, 8.571, 17.213], [7.057, 8.277, 15.467], [2.876, 3.785, 16.822], [8.273, 4.642, 15.53], [7.873, 1.441, 14.019]]}, "structure_after_r2SCAN": {"cell_angstrom": [10.5, 10.5, 30.0], "elements": "Si Si O O Si O Si O Si Si O O O O O O Si O O Si O O Si O O O O O Si O O O O Si O O Si Si O O Si O Si Si O O Si Si O O O O O O Si O O O O O O O Si O O Si O Si Si O O Si O O O Hf Hf O Hf Hf O Hf Hf O O O O O O Hf O O O O O O O O O Hf Hf O O O Hf Hf O O O Hf O O O O Hf O Hf O O Hf Hf O Hf Hf Hf Hf O O O O O Hf O Hf O O O O O Hf O O O Hf O O O O Y O O O O O Y Y O O Y O O O O Y Mo Y Mo", "tags": "10101111000111100010000110110000000110011110001110101001110001100001000111221222111212212211122122212112111212222121112212112121112222112121112211111111111111111111111", "positions_angstrom": [[3.251, 6.756, 13.547], [3.743, 7.962, 6.404], [0.544, 8.58, 14.741], [6.683, 7.696, 8.299], [0.382, 5.328, 13.369], [1.196, 7.76, 9.762], [6.465, 8.386, 11.394], [2.704, 5.605, 9.454], [7.82, 4.75, 7.457], [2.595, 2.684, 7.734], [5.491, 1.182, 6.571], [4.234, 6.169, 12.399], [7.907, 7.741, 11.904], [5.756, 8.777, 12.804], [6.387, 9.643, 10.357], [7.615, 5.301, 8.976], [2.109, 6.927, 8.714], [10.08, 1.79, 8.57], [5.933, 7.054, 10.576], [6.416, 6.373, 9.184], [4.412, 10.348, 8.533], [3.906, 3.559, 8.053], [4.159, 0.345, 6.996], [0.801, 9.167, 12.191], [7.379, -0.079, 14.818], [9.396, 4.462, 7.294], [4.913, 3.81, 13.225], [4.44, 0.753, 10.981], [6.806, 7.455, 6.688], [1.114, 6.364, 7.582], [6.284, 1.548, 9.067], [2.072, 2.208, 9.17], [2.573, 7.153, 5.552], [4.028, 4.717, 9.174], [5.128, 5.672, 8.521], [0.498, 1.148, 11.089], [0.08, 8.884, 9.402], [6.64, 1.864, 7.502], [7.368, 5.939, 6.432], [6.834, 5.186, 12.098], [10.259, 10.285, 11.713], [1.728, 6.234, 13.305], [1.519, 9.166, 13.659], [9.496, 8.738, 6.76], [3.752, 9.564, 6.104], [1.523, 3.654, 7.06], [5.199, 2.816, 14.454], [0.821, 1.229, 9.468], [4.683, 4.282, 10.625], [0.493, 5.216, 5.364], [10.346, 5.443, 14.929], [6.892, 3.44, 7.224], [9.51, 0.414, 13.002], [9.544, 8.254, 8.321], [1.056, 6.641, 5.99], [9.529, 5.768, 12.49], [9.536, 9.514, 10.5], [1.027, 10.174, 9.017], [3.296, 7.754, 7.969], [2.926, 1.389, 6.843], [8.011, 1.134, 7.104], [2.983, 8.401, 13.376], [5.19, 4.901, 12.048], [10.473, 7.84, 5.807], [5.292, 7.533, 6.072], [9.605, 1.288, 7.076], [10.063, 10.273, 6.694], [5.389, 0.343, 9.766], [0.107, 3.94, 6.356], [7.954, 8.522, 6.217], [10.096, 2.412, 5.968], [7.989, 6.268, 12.603], [5.86, 8.169, 16.961], [5.314, 5.793, 18.523], [2.001, 3.099, 22.663], [8.721, -0.402, 24.045], [7.299, 1.409, 19.201], [4.719, 6.604, 22.469], [3.474, -0.4, 24.054], [6.135, 1.35, 22.944], [2.625, 1.525, 17.153], [1.683, 8.42, 18.968], [1.98, 1.312, 19.182], [9.972, 3.102, 22.459], [0.695, 1.35, 20.8], [9.97, -0.399, 22.462], [4.77, 1.353, 24.421], [5.504, 8.279, 20.692], [4.72, -0.396, 22.467], [0.888, 4.85, 22.944], [0.609, 4.916, 20.806], [1.779, 3.15, 15.365], [8.579, 8.567, 20.326], [9.969, 6.601, 22.46], [2.0, 6.602, 22.664], [3.152, 9.753, 19.258], [10.018, 1.353, 24.419], [7.578, 8.351, 24.468], [7.577, 4.846, 24.474], [7.439, 8.62, 18.356], [6.135, 8.35, 22.946], [3.486, 1.415, 20.48], [7.649, 6.378, 14.199], [2.327, 1.35, 24.48], [9.506, 6.702, 20.317], [9.768, -0.314, 20.292], [3.383, 4.783, 20.678], [2.328, 8.351, 24.479], [0.617, 8.356, 20.768], [3.472, 6.6, 24.056], [7.25, -0.4, 22.653], [4.72, 3.108, 22.469], [2.0, -0.4, 22.666], [6.047, -0.266, 18.816], [0.887, 1.35, 22.948], [5.961, 1.385, 20.828], [7.206, 4.751, 18.812], [5.964, 4.798, 20.818], [10.019, 8.346, 24.419], [8.724, 6.597, 24.046], [9.793, 3.141, 20.296], [7.576, 1.348, 24.468], [4.76, -0.326, 20.328], [4.719, 6.388, 20.349], [0.886, 8.349, 22.948], [1.932, 4.92, 19.295], [7.25, 3.1, 22.654], [7.766, 5.029, 16.956], [8.498, 2.982, 18.696], [4.546, 3.451, 15.851], [7.246, 6.598, 22.661], [3.472, 3.1, 24.055], [10.019, 4.848, 24.416], [8.723, 3.098, 24.044], [0.3, 6.639, 18.703], [8.536, -0.108, 18.56], [4.77, 4.851, 24.431], [0.677, -0.28, 18.775], [2.327, 4.851, 24.475], [4.623, 3.129, 20.315], [0.745, 3.879, 12.819], [8.643, 4.835, 20.379], [4.772, 8.353, 24.425], [6.133, 4.848, 22.952], [8.649, 1.385, 20.69], [2.428, 4.985, 17.181], [3.965, 6.556, 14.957], [4.647, 1.359, 14.265], [3.997, 6.898, 17.063], [8.532, 8.226, 16.666], [9.282, 2.413, 14.557], [3.017, 6.88, 19.317], [6.825, 2.76, 14.71], [7.818, 6.734, 19.04], [0.779, 2.034, 13.716], [4.199, -0.118, 12.86], [5.955, 2.989, 18.803], [7.094, 1.394, 12.413], [0.03, 7.243, 16.326], [2.058, 0.208, 13.759], [0.808, 3.12, 18.915], [3.23, 3.27, 18.714], [1.995, 7.956, 17.062], [6.923, 8.223, 15.149], [2.921, 3.238, 16.688], [8.347, 4.435, 15.164], [7.931, 1.284, 13.88]]}, "run_times": ["melt and quench of 2 cells with the learned potential PET-MAD, 64 runs (167 atoms): 3,238 to 5,527 s each on 4 vCPUs (AMD EPYC, Intel Xeon).", "r²SCAN relaxation, 128 runs (167 atoms): 131 to 953 s each on 16 vCPUs (AMD EPYC, Intel Xeon).", "HSE06 single point, 4 runs (167 atoms): 482 to 805 s each on 16 vCPUs (AMD EPYC, Intel Xeon)."]}